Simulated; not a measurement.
{"formula": "Mg2InCr3S8", "space_group": "R-3m", "property": "lattice thermal conductivity", "of": {"temperature_K": 600}, "method": {"name": "the phonons' Boltzmann equation with three-phonon, four-phonon and isotope scattering but none by spins, and wave-like tunnelling between branches, on forces from r²SCAN", "program": "The DFT code, phono3py 4.13 and FourPhonon 1.3, with our own scripts for the force constants", "known_error": "In our test of r²SCAN near 300 K on 44 crystals that are bonded in three dimensions, it lay typically 13% above single crystals' measured values and 50% above polycrystals', and one in ten was off by a factor of 2. None of those was a metal or a magnet, or held hydrogen."}, "notes": ["The crystal is taken as perfectly ordered, and any mixing of its elements on one kind of site, as in a solid solution, would usually lower the conductivity, and greatly if their masses differ widely.", "The conductivity is a mean over directions, for the perfect lattice as it is at 0 K, whether or not that survives to this temperature.", "The force constants were fitted to the forces in 46 randomly displaced supercells, with Born charges found by perturbation theory with PBEsol+U, on the crystal as relaxed in that, with a U of 2.8 eV on Cr.", "The forces are those of the antiferromagnetic state that was calculated, at 0 K. Heat that the spins carry is left out, and so is their scattering of phonons. That scattering would lower the lattice's part, above all where the spins are disordered. In our test at 300 K, MnF₂, MnO and MnTe, and NiO and Fe₂O₃ with a U, came out at 0.7 to 1.4 times their measured conductivities, but Cr₂O₃ at 3.4 times.", "The strongest bonds set the cubic forces' share, which says little of a loosely held atom.", "The carriers' medians are weighted by the heat that each mode carries, and that of the free path needn't be the product of the other two. These medians follow whichever modes still carry the heat, so more scattering can raise them.", "Branches are counted from the lowest at each wavevector.", "The phonons' mesh has 729 wavevectors, and a listed mode's share of the heat is that of all its equivalent wavevectors together. The modes nearest Γ also stand for the longer waves that the mesh misses, so their shares, and those of the lowest frequencies, depend on the mesh.", "Tunnelling between branches is in the conductivity, and is left out of the shares of the heat and of the medians.", "An element's sites are numbered in the order in which the structure lists them.", "The heat capacity and the diffusivity too are the vibrations' alone.", "Wavevectors q are in the reciprocal axes of the conventional cell.", "The remaining notes are on the crystal's structure and ground state.", "r²SCAN can choose the wrong magnetic order, or give one to a crystal that really has none."], "caution": "The crystal's structure or ground state is in some doubt; see the notes after the results.", "structure": {"cell": {"a": 7.269, "c": 18.119}, "sites": [["Mg", "6c", 0, 0, 0.3748], ["In", "3a", 0, 0, 0], ["Cr", "9d", 0.5, 0, 0.5], ["S", "6c", 0, 0, 0.2376], ["S", "18h", 0.1556, 0.8444, 0.0933]], "relaxed_in": "r²SCAN", "starting_structure": "a calculated one from the Materials Project"}, "values": {"conductivity_W_per_m_K": 5.6, "conductivity_by_axis_W_per_m_K": {"a": 5.5, "b": 5.5, "c": 5.7}, "isotopically_pure_conductivity_W_per_m_K": 5.6, "conductivity_in_100_nm_grains_W_per_m_K": 3.4, "frequency_below_which_heat_is_carried_in_100_nm_grains_cm-1": {"50%": 69, "90%": 207}, "percent_of_heat_by_the_lowest_three_branches_in_100_nm_grains": 63, "lattice_thermal_diffusivity_mm2_per_s": 2.7, "isochoric_heat_capacity_MJ_per_m3_K": 2.03, "heat_carriers": {"median_free_path_nm": 54, "median_speed_km_per_s": 3.0, "median_lifetime_ps": 18, "percent_of_heat_capacity_that_carries_half_the_heat": 0.6}, "frequency_below_which_heat_is_carried_cm-1": {"50%": 52, "90%": 157}, "percent_of_heat_by_frequency_cm-1": {"0 to 25": 12, "25 to 50": 36, "50 to 75": 22, "75 to 100": 9, "100 to 125": 5, "125 to 150": 4, "150 to 175": 3, "175 to 200": 2, "200 to 225": 1, "over 225": 5}, "percent_of_heat_by_branch": {"1": 22, "2": 31, "3": 24, "4": 4, "5": 3, "6": 1, "7 to 42": 15}, "modes_that_carry_the_most_heat": [{"branch": 3, "at": "q = (1/9, 0, 0)", "equivalent_wavevectors": 6, "frequency_cm-1": 36, "speed_km_per_s": 6.0, "lifetime_ps": 42, "percent_of_heat": 6.1}, {"branch": 2, "at": "q = (1/9, 0, 0)", "equivalent_wavevectors": 6, "frequency_cm-1": 20, "speed_km_per_s": 3.4, "lifetime_ps": 110, "percent_of_heat": 4.8}, {"branch": 1, "at": "q = (1/9, 0, 0)", "equivalent_wavevectors": 6, "frequency_cm-1": 17, "speed_km_per_s": 3.0, "lifetime_ps": 97, "percent_of_heat": 3.5}, {"branch": 2, "at": "q = (1/9, 0, 1/3)", "equivalent_wavevectors": 6, "frequency_cm-1": 30, "speed_km_per_s": 3.5, "lifetime_ps": 69, "percent_of_heat": 3.3}, {"branch": 3, "at": "q = (0, 0, 1/3)", "equivalent_wavevectors": 2, "frequency_cm-1": 40, "speed_km_per_s": 6.4, "lifetime_ps": 46, "percent_of_heat": 3.0}, {"branch": 1, "at": "q = (0, 1/9, 1/3)", "equivalent_wavevectors": 6, "frequency_cm-1": 29, "speed_km_per_s": 3.5, "lifetime_ps": 62, "percent_of_heat": 2.9}, {"branch": 3, "at": "q = (1/9, 0, 1/3)", "equivalent_wavevectors": 6, "frequency_cm-1": 52, "speed_km_per_s": 5.8, "lifetime_ps": 22, "percent_of_heat": 2.8}, {"branch": 2, "at": "q = (0, 1/9, 1/3)", "equivalent_wavevectors": 6, "frequency_cm-1": 30, "speed_km_per_s": 3.4, "lifetime_ps": 60, "percent_of_heat": 2.6}], "heat_capacity_weighted_anharmonic_linewidth_percent_of_frequency": 1.6, "cubic_forces_at_classical_thermal_displacements_percent_of_harmonic": 24, "four_phonon_percent_of_heat_carrying_phonons_scattering": 9, "tunnelling_percent_of_conductivity": 6}, "ground_state": {"method": "r²SCAN", "program": "dft", "energy_above_hull_meV_per_atom": 18, "magnetic_order": "antiferromagnetic"}, "notes_on_the_results": {"notes": ["The conductivity would be 10% higher without four-phonon scattering, and unchanged in the relaxation-time approximation.", "Our own correction for the longest sound waves, which phono3py's mesh samples poorly, gives 14% of the conductivity.", "The grains' walls are taken to scatter every phonon. The conductivity in grains includes 0.33 W/(m K) of tunnelling, which was calculated again with the walls' scattering added to the modes' widths.", "Tunnelling isn't calculated again for the mean values without four-phonon scattering and with one isotope of each element, but is held at 0.33 W/(m K).", "By the fitted force constants, the lowest optical mode at Γ is 88 cm⁻¹, moving the atoms mostly perpendicular to c, with 59% of its kinetic energy on In, 22% on S (12% on S2) and 19% on Cr; and the lowest mode of the waves that double the cell, at q = (1/2, 0, 1/2), is 58 cm⁻¹, moving the atoms mostly perpendicular to c, with 57% of its kinetic energy on In, 29% on S (26% on S2) and 11% on Cr. A mode can be low because its atoms are heavy, so these shares needn't show which atom is held most loosely.", "A separate calculation of its harmonic spectrum, by frozen waves, found no imaginary mode at its own wavevectors.", "The remaining notes are on the crystal's structure and ground state.", "Without a U, the gap in r²SCAN of a compound with moments on an open d shell can be several times too narrow."]}, "run_times": {"this_property": ["Drawing of randomly displaced supercells: 3 s on 4 vCPUs (AMD EPYC).", "r²SCAN single point, 50 runs (spin-polarised): from 31 s (84 atoms, 2×2×2 k-mesh) to 1.9 min (140 atoms, 2×2×2 k-mesh) on 16 vCPUs (AMD EPYC), summing to 52 min.", "PBEsol+U single point, 2 runs (28 atoms, spin-polarised): 22 s (25 k-points) and 39 s (75 k-points) on 4 vCPUs (Intel Xeon Platinum 8488C).", "PBEsol+U relaxation (28 atoms, 25 k-points, spin-polarised, 5 steps): 34 s on 4 vCPUs (Intel Xeon 6975P-C).", "PBEsol+U single point with band energies, 2 runs (28 atoms, 75 k-points, spin-polarised): 36 s (bands at 24 k-points) and 72 s (bands at 27 k-points) on 4 vCPUs.", "PBEsol+U DFPT permittivity and Born charges with their ground state (28 atoms, 32 k-points, further k-points of its own for the field's response, spin-polarised): 6 s on one H100 GPU.", "phono3py and FourPhonon, phonon Boltzmann transport with three-phonon scattering and randomly sampled four-phonon processes, after a fit of force constants to given forces (14 atoms, 729 three-phonon q-points): 8.9 min on 16 vCPUs (AMD EPYC).", "Together these used 16 vCPU-hours and 6 s of an H100."]}}